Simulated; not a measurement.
{"formula": "CaLa2Te4", "space_group": "I-42d", "property": "phonon spectrum", "method": {"name": "harmonic phonons by finite displacements in r²SCAN+rVV10", "program": "The DFT code for the forces and phonopy 4.13 for the interpolation, with our own scripts for the force constants and sums", "known_error": "In our tests of r²SCAN on insulators without moments, the highest optical frequency at Γ, without any longitudinal shift, was typically 1.3% from the measured one (91 crystals) and the entropy at 298 K 1.2% (62), with nine in ten within about 6 and 4%, but one soft polar mode was 30% too low."}, "notes": ["The force constants are from frozen waves at 4 distinct wavevectors, on a superlattice that is at least 16 Å across.", "The LO–TO splitting is from Born charges and ε∞ found by perturbation theory with r²SCAN.", "The optical frequencies at Γ are without the shift of the longitudinal modes.", "The sums over the modes are given whether or not the crystal survives to each temperature, and leave out anharmonicity and thermal expansion.", "An instability between the calculated wavevectors could be missed, as could a weak one to a uniform strain.", "The Debye temperature is that of a Debye spectrum with the same mean frequency, and can lie far from the usual one, which rests on the sound waves.", "The dispersion's lines are in the reciprocal axes of the conventional cell, and run from Γ up to the wave that doubles the primitive cell. A point with * is interpolated, which is least sure for the lowest branches, and can make a real mode imaginary. At ζ = 0 the longitudinal modes have their shift for that direction.", "Wavevectors q are in the reciprocal axes of the conventional cell.", "The values leave out spin–orbit coupling.", "The remaining notes are on the crystal's structure and ground state.", "The gap in r²SCAN+rVV10 is typically 20 to 30% too narrow, by our tests.", "With spin–orbit coupling a gap in r²SCAN+rVV10 is usually too narrow, so it needn't be nearer the real one than the gap without."], "structure": {"cell": {"a": 9.598, "c": 9.735}, "sites": [["Ca", "4a", 0, 0, 0], ["La", "8d", 0.3739, 0.25, 0.125], ["Te", "16e", 0.0738, 0.1798, 0.3021]], "relaxed_in": "r²SCAN+rVV10", "starting_structure": "a calculated one from the Materials Project"}, "values": {"has_imaginary_modes": false, "highest_frequency_cm-1": 190, "optical_frequencies_at_gamma_cm-1": [61, 64, 64, 66, 66, 67, 68, 68, 78, 78, 78, 79, 83, 87, 87, 88, 100, 103, 106, 106, 112, 113, 116, 116, 119, 120, 122, 124, 125, 125, 132, 133, 133, 135, 139, 163, 163, 169, 169], "highest_longitudinal_frequency_at_gamma_cm-1": 190, "frequencies_at_zone_boundary_cm-1": {"q = (1/2, 0, 1/2)": [39, 44, 49, 55, 61, 64, 67, 70, 72, 73, 76, 77, 79, 79, 82, 83, 89, 90, 92, 94, 98, 100, 100, 100, 103, 105, 114, 116, 120, 121, 127, 128, 132, 132, 132, 140, 144, 150, 162, 171, 172, 178], "q = (1/2, 1/2, 0)": [40, 40, 52, 52, 64, 64, 68, 68, 70, 70, 75, 75, 78, 78, 83, 83, 85, 85, 90, 90, 100, 100, 103, 103, 111, 111, 119, 119, 121, 121, 122, 122, 129, 129, 138, 138, 141, 141, 169, 169, 178, 178], "q = (0, 0, 1)": [43, 43, 52, 52, 54, 54, 59, 59, 64, 64, 66, 66, 89, 89, 92, 92, 98, 98, 101, 101, 102, 102, 108, 108, 114, 114, 114, 114, 116, 116, 122, 122, 126, 126, 137, 137, 143, 143, 160, 160, 172, 172]}, "dispersion_cm-1": {"(ζ, 0, 0)": {"ζ = 0": [0, 0, 0, 61, 64, 64, 66, 66, 67, 68, 68, 78, 78, 78, 79, 83, 87, 88, 90, 100, 103, 106, 111, 112, 113, 116, 116, 119, 120, 122, 124, 125, 129, 132, 133, 135, 139, 145, 163, 167, 169, 190], "ζ = 1/2*": [30, 32, 51, 57, 58, 61, 65, 68, 69, 70, 70, 72, 76, 81, 82, 82, 88, 90, 93, 95, 101, 102, 106, 111, 113, 115, 116, 118, 118, 121, 121, 128, 130, 132, 134, 135, 141, 144, 162, 169, 171, 182], "ζ = 1": [43, 43, 52, 52, 54, 54, 59, 59, 64, 64, 66, 66, 89, 89, 92, 92, 98, 98, 101, 101, 102, 102, 108, 108, 114, 114, 114, 114, 116, 116, 122, 122, 126, 126, 137, 137, 143, 143, 160, 160, 172, 172]}, "(ζ, ζ, 0)": {"ζ = 0": [0, 0, 0, 61, 64, 64, 66, 66, 67, 68, 68, 78, 78, 78, 79, 83, 87, 88, 90, 100, 103, 106, 111, 112, 113, 116, 116, 119, 120, 122, 124, 125, 129, 132, 133, 135, 139, 145, 163, 167, 169, 190], "ζ = 1/4*": [22, 29, 43, 54, 60, 63, 65, 68, 70, 71, 73, 75, 75, 79, 81, 82, 84, 89, 90, 98, 98, 106, 106, 110, 111, 112, 117, 118, 121, 122, 123, 125, 130, 130, 136, 137, 138, 144, 165, 169, 172, 186], "ζ = 1/2": [40, 40, 52, 52, 64, 64, 68, 68, 70, 70, 75, 75, 78, 78, 83, 83, 85, 85, 90, 90, 100, 100, 103, 103, 111, 111, 119, 119, 121, 121, 122, 122, 129, 129, 138, 138, 141, 141, 169, 169, 178, 178]}, "(0, 0, ζ)": {"ζ = 0": [0, 0, 0, 61, 64, 64, 66, 66, 68, 68, 68, 78, 78, 78, 82, 83, 87, 87, 88, 100, 106, 106, 111, 112, 116, 116, 119, 120, 122, 124, 125, 125, 132, 133, 133, 134, 135, 163, 163, 166, 169, 169], "ζ = 1/2*": [31, 31, 54, 57, 57, 62, 63, 68, 68, 68, 76, 79, 79, 80, 83, 83, 87, 88, 93, 99, 99, 101, 106, 107, 112, 114, 118, 118, 121, 122, 122, 122, 127, 133, 135, 135, 144, 160, 160, 160, 172, 172], "ζ = 1": [43, 43, 52, 52, 54, 54, 59, 59, 64, 64, 66, 66, 89, 89, 92, 92, 98, 98, 101, 101, 102, 102, 108, 108, 114, 114, 114, 114, 116, 116, 122, 122, 126, 126, 137, 137, 143, 143, 160, 160, 172, 172]}}, "density_of_states": {"bin_width_cm-1": 10, "percent_of_modes": [0, 0, 1, 2, 3, 6, 9, 10, 10, 9, 10, 9, 7, 9, 5, 0, 4, 5, 1]}, "mean_frequency_cm-1": 102, "mean_frequency_by_element_cm-1": {"Ca": 133, "La": 97, "Te": 96}, "debye_temperature_of_the_mean_frequency_K": 195, "widest_gap_cm-1": 0, "zero_point_energy_meV_per_atom": 18.9, "vibrational_free_energy_meV_per_atom": {"50 K": 18, "100 K": 11, "200 K": -19, "298 K": -59, "600 K": -229, "1000 K": -515}, "vibrational_entropy_J_per_K_mol_atoms": {"50 K": 7.5, "100 K": 19.5, "200 K": 35.1, "298 K": 44.8, "600 K": 62.0, "1000 K": 74.7}, "isochoric_heat_capacity_J_per_K_mol_atoms": {"50 K": 13.2, "100 K": 20.7, "200 K": 23.7, "298 K": 24.4, "600 K": 24.8, "1000 K": 24.9}, "isochoric_specific_heat_at_298_K_J_per_g_K": 0.206, "mean_on_site_force_constant_N_per_m": {"Ca": 46, "La": 87, "Te": 76}, "rms_displacement_along_one_axis_at_298_K_Å": {"Ca": 0.133, "La": 0.099, "Te": 0.1}, "rms_displacement_along_one_axis_at_0_K_Å": {"Ca": 0.061, "La": 0.038, "Te": 0.04}, "rms_displacement_by_axis_at_298_K_Å": {"Ca": {"c": 0.169, "perpendicular to c": 0.11}, "La": {"c": 0.096, "perpendicular to c": 0.1}, "Te": {"c": 0.102, "perpendicular to c": 0.099}}}, "ground_state": {"method": "r²SCAN+rVV10", "program": "dft", "energy_above_hull_meV_per_atom": 19, "magnetic_order": "none"}, "notes_on_the_results": {"notes": ["The zone's boundary is listed only where a wave doubles the cell. The softest mode there has 59% of its kinetic energy on Te and 40% on La, and moves the atoms mostly perpendicular to c. La moves furthest.", "The spectrum has no gap wider than 6 cm⁻¹."]}, "run_times": {"this_property": ["r²SCAN+rVV10 single point (14 atoms, 4×4×4 k-mesh): 29 s on 4 vCPUs (AMD EPYC).", "r²SCAN+rVV10 single point, 50 runs: from 17 s (14 atoms, 4×4×4 k-mesh) to 45 s (28 atoms, 32 k-points) on 16 vCPUs (AMD EPYC), summing to 29 min.", "r²SCAN DFPT permittivity and Born charges with their ground state (14 atoms, 32 k-points, further k-points of its own for the field's response): 73 s on 4 vCPUs (Intel Xeon Platinum 8488C).", "phonopy, phonon spectrum and thermal properties from given force constants (14 atoms): 4 s on 4 vCPUs (Intel Xeon).", "phonopy, phonon density of states from given force constants (14 atoms): 1 s on 4 vCPUs (Intel Xeon).", "phonopy, phonon dispersion from given force constants (14 atoms): 1 s on 4 vCPUs (Intel Xeon).", "Together these used 7.8 vCPU-hours."]}}